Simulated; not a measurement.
{"formula": "Sr10Si10O", "space_group": "Immm", "property": "phonon-limited electrical resistivity", "method": {"name": "Harmonic phonons and their coupling to the electrons by linear response in r²SCAN, without spin–orbit coupling, and then the Boltzmann equation, whose result our own script scales to the converged plasma energy", "program": "dft", "known_error": "In our tests it gave 0.35 to 1.6 times the measured resistivities of 37 compounds, and typically 0.85 times."}, "notes": ["The mesh of phonons stands for a supercell 15 Å wide. The electrons' smearing of 0.4 eV, with which the phonons were calculated, can hide a weak charge-density wave. For the sums over the Fermi surface, the phonons and their coupling were interpolated onto a much denser mesh.", "The resistivity that is given without an axis is the inverse of the conductivity's mean over directions, the mean free path is a mean too, and the plasma energy a root mean square.", "In our tests on 20 superconductors, λ in r²SCAN was typically 1.5 times the value inferred from experiment."], "caution": "Some of these results are doubtful; see the notes after them.", "structure": {"cell": {"a": 4.837, "b": 12.883, "c": 17.867}, "sites": [["Sr", "2a", 0, 0, 0], ["Sr", "2c", 0.5, 0.5, 0], ["Sr", "4g", 0, 0.3022, 0], ["Sr", "4j", 0.5, 0, 0.3472], ["Sr", "8l", 0, 0.1641, 0.1895], ["Si", "4j", 0.5, 0, 0.1411], ["Si", "8l", 0, 0.1831, 0.3691], ["Si", "8l", 0, 0.3442, 0.4327], ["O", "2d", 0.5, 0, 0.5]], "relaxed_in": "r²SCAN", "starting_structure": "a guess, made by putting other elements into another crystal's structure, and relaxing or resizing it with learned potentials"}, "values": {"resistivity_300K_microohm_cm": 390, "resistivity_by_axis_300K_microohm_cm": {"a": 200, "b": 600, "c": 990}, "resistivity_rise_300K_percent_per_K": 0.35, "resistivity_77K_microohm_cm": 83, "resistivity_of_8nm_wire_along_best_of_three_axes_300K_microohm_cm": 220, "current_weighted_mean_free_path_300K_nm": 1.8, "drude_lifetime_300K_fs": 4.6, "electronic_thermal_conductivity_by_wiedemann_franz_300K_W_per_m_K": 1.9, "plasma_energy_eV": 1.6, "plasma_energy_by_axis_eV": {"a": 2.3, "b": 1.4, "c": 1.0}, "root_mean_square_fermi_speed_1e6_m_per_s": 0.32, "states_of_both_spins_at_fermi_level_per_eV_per_atom": 0.28, "electron_phonon_coupling_lambda": 1.3, "transport_electron_phonon_coupling": 1.11, "phonon_energy_below_which_half_of_the_transport_coupling_lies_meV": 7.2, "phonon_energy_below_which_half_of_the_resistivity_at_77K_lies_meV": 6.9}, "ground_state": {"method": "r²SCAN", "program": "dft", "energy_above_hull_meV_per_atom": 3, "magnetic_order": "none"}, "notes_on_the_results": {"notes": ["In μΩ cm, the resistivity is 1207 times the transport coupling, λ_tr, over the square of the plasma energy in eV, times 0.98 for how fully 300 K excites the phonons, and times 0.82 for the rest: the current favours the states that scatter least, and the bands change within kT of the Fermi level. The rise with temperature and the value at 77 K are by Ziman's formula, which at 77 K lay 10 to 80% above the full Boltzmann equation in our tests.", "The mean free path is so short that a real crystal's resistivity would begin to saturate, below the value given. The wire is a square one along a, the best of three directions at right angles, whose walls scatter every electron diffusely. Wires in other directions may differ: in our two tests on cubic metals, they gave up to 7% more in NiAl, and about twice as much in ReO₃.", "The mean free path isn't scaled to the converged plasma energy, and its convergence with the mesh for the Fermi surface wasn't checked. With an eighth of the points on the mesh for the Fermi surface, the resistivity comes out 6% lower, and changes by up to 8% along single directions, and the wire's differs by 5%. That is usually mostly the coarser mesh's own error, and no error bar. The full mesh's density of states is within 3% of the converged one. There were 2 runs, in which the phonons' mesh, the k-points and the Fermi surface's mesh stood for supercells of the following widths. At 13, 39 and 103 Å, the softest phonons depended much on their interpolation, and λ was 1.31. The run at 15, 29 and 116 Å gave this result. The phonons were calculated directly at none of the wavevectors that would double the primitive cell, so an instability there could be missed. Correcting the interpolated phonons on a finer mesh of k-points moves λ by an estimated 23%, so it is rougher than usual.", "Its λ is over 1.3, and one so large is often overstated. In our test, three compounds with one got about two to four times the λ that measurements give. The resistivity rises with λ."]}, "run_times": {"this_property": ["r²SCAN single point (21 atoms, 24 k-points): 13 s on 4 vCPUs (Intel Xeon).", "r²SCAN single point (21 atoms, 160 k-points): 20 s on 16 vCPUs (Intel Xeon).", "r²SCAN relaxation (21 atoms, 81 k-points, 2 steps): 8 s on 16 vCPUs (AMD EPYC).", "r²SCAN DFPT electron–phonon coupling with its ground state, Boltzmann resistivity and Eliashberg equations, 2 runs (21 atoms): 3.0 h (72 k-points, 9-point q-mesh, 4,608-point fine k- and q-mesh) and 5.1 h (81 k-points, 3-point q-mesh, 1,536-point fine k- and q-mesh) on 60 vCPUs (Intel Xeon).", "Together these used 490 vCPU-hours."]}}